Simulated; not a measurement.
{"formula": "Ca3CdBr8", "space_group": "R-3m", "property": "Bader charges", "method": {"name": "r²SCAN+rVV10, with Bader's analysis of the density", "program": "our DFT code", "known_error": "In our tests on over 100 crystals, our DFT code's and VASP's mean charges of an element differed by 0.01 e in the median, and by about 0.3 e at most, in perchlorates, where our DFT code's match a calculation with all the electrons."}, "notes": ["Sites are numbered by element in the order of the structure's list, and are given only where an element's atoms differ by 0.05 e or more.", "A Bader charge is not an oxidation state: in a salt it's usually smaller, and in an alloy it also counts how the atoms share the space.", "Our own script averages the atoms' charges, and gives any maximum of the density on a bond between two like atoms of a non-metal or metalloid to those atoms.", "The remaining notes are on the crystal's structure and ground state.", "The gap of a halide in r²SCAN+rVV10 is typically 25 to 35% too narrow, by our tests."], "values": {"mean_charges_e": {"Ca": 1.55, "Cd": 1.09, "Br": -0.72}, "charges_of_unlike_sites_e": {"Br1": -0.78, "Br2": -0.55, "Br3": -0.77, "Br4": -0.78}, "mean_basin_volumes_Å3": {"Ca": 13.5, "Cd": 17.8, "Br": 39.2}}, "structure": {"cell": {"a": 4.154, "c": 75.154}, "sites": [["Ca", "3a", 0, 0, 0], ["Ca", "6c", 0, 0, 0.4177], ["Cd", "3b", 0, 0, 0.5], ["Br", "6c", 0, 0, 0.0631], ["Br", "6c", 0, 0, 0.147], ["Br", "6c", 0, 0, 0.2278], ["Br", "6c", 0, 0, 0.3121]], "relaxed_in": "r²SCAN+rVV10", "starting_structure": "a calculated one, made by putting other elements into a structure from the Materials Project or the Crystallography Open Database and relaxing it with the learned potential PET-OMat"}, "ground_state": {"method": "r²SCAN+rVV10", "program": "our DFT code", "energy_above_hull_meV_per_atom": 8, "magnetic_order": "none"}, "run_times": {"this_property": ["Our DFT code, r²SCAN+rVV10 single point with Bader charges (12 atoms, 121 k-points): 18 s on 4 vCPUs (AMD EPYC)."]}}